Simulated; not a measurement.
{"formula": "KNa2CuO2", "space_group": "I4mm", "property": "lattice thermal conductivity", "of": {"temperature_K": 300}, "method": {"name": "the phonons' Boltzmann equation by relaxation times, with three-phonon and isotope scattering, and wave-like tunnelling between branches, on forces from r²SCAN", "program": "The DFT code and phono3py 4.13, with our own scripts for the force constants", "known_error": "In our tests near 300 K, some in PBEsol, crystals that were too anharmonic for this method or had imaginary modes came out at 0.3 to 4 times the measured value."}, "notes": ["The crystal is taken as perfectly ordered, and any mixing of its elements on one kind of site, as in a solid solution, would usually lower the conductivity, and greatly if their masses differ widely.", "Wavevectors q are in the reciprocal axes of the conventional cell.", "The remaining notes are on the crystal's structure and ground state.", "A real form can lie above another if it is made at high pressure or temperature. DFT can also misrank two forms, as r²SCAN puts rutile above anatase, and hcp Co above bcc.", "r²SCAN binds monovalent Cu in oxides too weakly against divalent Cu and the metal, by about 0.1 eV for each Cu atom in our test against measurement. So it makes Cu₂O unstable against CuO and Cu, though the real one is stable.", "r²SCAN puts Cu's and Ag's filled d levels too high, so such a compound's gap is typically 0.8 to 1.5 eV too narrow, and can close."], "caution": "Some of these results are doubtful; see the notes after them.", "structure": {"cell": {"a": 4.355, "c": 10.601}, "sites": [["K", "2a", 0, 0, 0], ["Na", "4b", 0, 0.5, 0.2035], ["Cu", "2a", 0, 0, 0.4288], ["O", "2a", 0, 0, 0.2606], ["O", "2a", 0, 0, 0.5978]], "relaxed_in": "r²SCAN", "starting_structure": "a calculated one from the Materials Project"}, "values": {"conductivity_W_per_m_K": null}, "ground_state": {"method": "r²SCAN", "program": "dft", "energy_above_hull_meV_per_atom": 7, "magnetic_order": "none"}, "notes_on_the_results": {"notes": ["The conductivity isn't settled, since the fitted force constants give imaginary phonons, among them a long sound wave of 3i cm⁻¹ at q = (0, 0, 1/5) (in the Brillouin zone of I4mm), moving the atoms mostly perpendicular to c, with 33% of its kinetic energy on Cu, 27% on Na, 21% on K and 19% on O, which may be the fit's error or a real instability.", "With the imaginary modes simply left out, phono3py gives 1.9 W/(m K) at 300 K, as a mean over directions, with principal values from 1.2 to 2.3. That is by relaxation times and tunnelling, and without four-phonon scattering. It may be far off, and counts as no value. In our test in DFT, five real crystals with modes of up to 110i cm⁻¹ came out at 0.3 to 1.9 times their measured conductivities.", "In its harmonic spectrum, by frozen waves, a mode at Γ or on the zone's boundary is too soft, beside the calculation's noise, to be sure of its frequency or that it's real.", "The remaining notes are on the crystal's structure and ground state.", "The crystal lies 7 meV per atom above another structure of this formula, one from Alexandria in space group Pnnm."]}, "run_times": {"this_property": ["Drawing of randomly displaced supercells: 1 s on 4 vCPUs (AMD EPYC).", "r²SCAN single point, 160 runs: from 4 s (18 atoms, 2×2×2 k-mesh) to 18 s (30 atoms, 12 k-points) on 4 vCPUs (AMD EPYC), summing to 30 min.", "r²SCAN DFPT permittivity and Born charges with their ground state (6 atoms, 147 k-points, further k-points of its own for the field's response): 15 s on 4 vCPUs (AMD EPYC).", "phono3py, harmonic phonons, after a fit of force constants to given forces (6 atoms, 2,250 q-points): 17 s on 16 vCPUs (Intel Xeon).", "phono3py, phonon Boltzmann transport by relaxation times with three-phonon scattering, after a fit of force constants to given forces (6 atoms, 2,250 q-points): 3.0 min on 16 vCPUs (AMD EPYC).", "Together these used 2.9 vCPU-hours."]}}